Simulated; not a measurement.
{"formula": "LaPd6As4", "space_group": "P-6m2", "property": "optical response and colour of a metal", "method": {"name": "r²SCAN", "program": "dft", "known_error": "In our tests on 21 metals, its reflectance near 633 nm missed the measured one by 4 percentage points in the median, but by 19 to 28 in copper, TiN and AuAl₂, and in an earlier test by 38 in VN."}, "notes": ["The spectrum is that of independent particles, without local fields or spin–orbit coupling. The free electrons' damping isn't calculated, but taken as 0.1 eV. The transitions between bands are smeared by 0.1 eV, and their lifetimes, which would smooth peaks and dips, are left out.", "A reflectance is a flat surface's at normal incidence, and the colour is that of its mirror reflection in daylight. They and ε are means over polarisations. The film is free-standing and has that mean ε, and the sunlight is AM1.5G. The sphere is far smaller than the wavelength, and a value for a range is a mean over photon energy. The dip is the lowest clear local minimum from 390 to 750 nm, and its place is only rough.", "r²SCAN misplaces the f levels of La, so the transitions from or to them are unreliable.", "The lowest plasmon is taken as the first energy at which ε₁ rises through zero with an ε₂ under 2, or under 5 if that zero is sharp. The strongest peak of energy loss can lie far higher. Over 8 eV ε₁ often grazes zero, so the plasmon can be many eV wide, and another zero could have counted. Its energy hasn't been tested against measurement."], "values": {"unscreened_plasma_energy_of_free_electrons_eV": 3.38, "least_unscreened_plasma_energy_over_polarisations_eV": 2.9, "polarisation_of_plasmon_and_onset": "along c", "lowest_plasmon_eV": 14.68, "interband_onset_eV": null, "reflectance_percent": {"450 nm": 43, "550 nm": 43, "633 nm": 48, "650 nm": 50}, "permittivity_at_633_nm": {"ε1": -1.9, "ε2": 12}, "dip_in_reflectance": {"wavelength_nm": 500, "reflectance_percent": 39}, "interband_ε2": {"0.5 eV": 87, "0.75 eV": 55, "1 eV": 39, "1.25 eV": 24, "1.5 eV": 17, "2 eV": 12, "3 eV": 12, "5 eV": 7.7}, "plasmonic_quality_−ε1/ε2_at_633_nm": 0.16, "colour_CIELAB": {"L*": 72, "a*": 5, "b*": 1, "C*": 5}, "sunlight_absorbed_by_an_opaque_piece_percent": 43, "daylight_through_a_10_nm_film_percent": 38, "width_of_hyperbolic_range_eV": 0.0, "absorption_of_a_small_sphere_in_water_um2_per_um3": {"400 to 700 nm": 19, "700 to 1350 nm": 6.8}, "mean_interband_ε2_from_800_to_2500_nm": 40}, "structure": {"cell": {"a": 7.333, "c": 4.095}, "sites": [["La", "1a", 0, 0, 0], ["Pd", "3j", 0.5367, 0.4633, 0], ["Pd", "3k", 0.1998, 0.8002, 0.5], ["As", "1c", "1/3", "2/3", 0], ["As", "3k", 0.8103, 0.1897, 0.5]], "relaxed_in": "r²SCAN", "starting_structure": "a calculated one from the Alexandria database"}, "ground_state": {"method": "r²SCAN", "program": "dft", "energy_above_hull_meV_per_atom": 58, "magnetic_order": "none"}, "notes_on_the_results": {"notes": ["The free electrons' plasma energy is 3.38 eV (2.9 across c and 4.2 along c). The plasmon is given for light polarised along c, where the crystal conducts best. That polarisation's ε₁ first rises through zero at 1.92 eV, but with an ε₂ of 8.3 that is too damped to count as a plasmon. The lowest zero that is sharp, or has little loss, is the plasmon at 14.68 eV.", "For light polarised along c, the ε₂ of the transitions between bands is already over 1 at 0.3 eV, the lowest energy that is looked at, so no onset is given. A clear window, in which it stays under 1 just above the plasmon, is looked for only where the plasmon lies under 5 eV.", "At 633 nm, by axis, ε is −3.2 + 14i across c and 0.69 + 8.2i along c. Depending on the polarisation, it reflects 53% across c and 37% along c, a contrast of 16 points.", "The absorption of a small sphere of it in water has no strong, clear peak between 0.5 and 5 eV, but rises to 55 μm² per μm³ by 5 eV. The sphere's plasmon needs ε₁ near −3.5 and a small ε₂.", "From 5.28 eV to 5.83 eV, ε₁ is negative for one polarisation and positive for another, and that is the widest of several such stretches. But to count as hyperbolic it has to be larger in size than ε₂ in both, and no such range is 0.05 eV wide. Within that stretch it comes nearest at 5.44 eV, where ε is 1.2 + 7.5i across c and −0.45 + 7.9i along c."]}, "run_times": {"this_property": ["r²SCAN single point with independent-particle optics (11 atoms, 396 k-points, 190 bands, k·p interpolation between the k-points): 2.5 min on 4 vCPUs (AMD EPYC)."]}}